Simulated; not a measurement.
{"series": "K on Sn's site in different crystals", "what_changes": "the host, in order of its band gap", "about": "These values are gathered from the members' own records, and the series may have further members that aren't given here. A pair of members is compared in the methods that have both. The methods disagree on it if two put it in opposite orders, each by more than any stated margin, and it's otherwise too close to tell if one is within that margin. Signs are counted likewise. A percentage is null where the mean size is within the margin. Agreement between methods doesn't show that they're right.", "quantities": [{"quantity": "the acceptor level, at which it turns negative, in eV above the valence-band top", "methods_and_checks": ["Each member is one guest atom in a supercell at one k-point, corrected for the cell's size, and usually by a larger cell in r²SCAN, which in narrow gaps has four. With VASP its structures were searched for in PBEsol and relaxed in r²SCAN, with rVV10 where that is named. The hybrids HSE06 and DD-RSH-CAM, in our DFT code, start mainly from those and from each other's, and r²SCAN's levels are set against HSE06's band edges, so the three aren't independent. Spin–orbit coupling is left out. Where an element has several sites, members may be on different ones. A value that isn't settled is left out, and the members' own records have further doubts. On 104 measured levels r²SCAN was 14% of the gap off on average, which passed our mark. It missed on 3d metals on a site and in Ge. On 105 measured levels HSE06 was 13% of the gap off on average, which passed our mark. It missed on 3d metals on a site, on interstitials and in Ge. On 98 measured levels DD-RSH-CAM was 16% of the gap off on average, which passed our mark. It missed on 3d metals on a site, on interstitials, in Ge, on single acceptors, on interstitial hydrogen and on 3d metals. The tests of the method as it's run here weren't blind: the calculation, and our rules for which values count, were refined after results on those cases had been seen, though nothing was fitted to them. In earlier blind tests against measurement, all three passed our mark on hydrogen and missed it on single donors, and r²SCAN passed it on 3d metals and missed it on single acceptors. A level in the gap is never negative, so the tally of signs says nothing here."], "members": [{"member": "SnO (P4/nmm)", "note": "A hydrogen-like model gives it in each method.", "r²SCAN+rVV10": 0.11, "HSE06": 0.11, "DD-RSH-CAM": 0.11}, {"member": "SnO2 (P4_2/mnm)", "note": "None is counted, though there may be one, in r²SCAN. In DD-RSH-CAM a state came from a start with a further trapped hole, which r²SCAN wasn't given.", "HSE06": 1.19, "DD-RSH-CAM": 2.22}], "agreement": {"margin": 0.05, "all methods": {"on_each_member's_sign": {"agree": 2, "disagree": 0}, "on_each_pair's_order": {"agree": 1, "disagree": 0}}, "DD-RSH-CAM against HSE06": {"on_each_member's_sign": {"agree": 2, "disagree": 0}, "on_each_pair's_order": {"agree": 1, "disagree": 0}, "mean_difference": 0.515, "mean_absolute_difference_as_percent_of_the_mean_size": 79.2, "mean_absolute_difference_in_changes_between_members_as_percent_of_their_mean_size": 95.4}}}, {"quantity": "formation energy from the elements at 0 K, with the Fermi level in mid-gap, in eV", "methods_and_checks": ["The guest comes from its element at 0 K, and any atom that it replaces returns to its own, so no compound limits their chemical potentials. The Fermi level is in the middle of HSE06's gap, and each method has its own lowest charge there. The elements have r²SCAN's structures and magnetic orders in each method, but for weak moments and moves worth under 0.05 eV, and any change that r²SCAN found in a larger supercell is added in each. Unless it's noted otherwise, the r²SCAN and rev-vdW-DF2 values are VASP's, shifted by our DFT code's difference from it on single points in r²SCAN. The HSE06 value comes from the same code and supercells as its levels, with no dispersion forces. The rev-vdW-DF2 value comes from single points in VASP on r²SCAN's structures and spins, at each charge within 0.5 eV of the lowest in r²SCAN. HSE06's and rev-vdW-DF2's formation energies haven't been checked against measurements."], "members": [{"member": "SnO (P4/nmm)", "r²SCAN+rVV10": -1.02, "HSE06": -0.96, "rev-vdW-DF2": -0.73}, {"member": "SnO2 (P4_2/mnm)", "note": "The charge in mid-gap is −2 in r²SCAN, −1 in HSE06. In DD-RSH-CAM a state came from a start with a further trapped hole, which r²SCAN wasn't given.", "r²SCAN": 9.51, "HSE06": 9.6}]}]}